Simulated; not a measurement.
{"formula": "Pd7GaAs2", "space_group": "I4/mmm", "property": "plasma frequency and Fermi velocity", "method": {"name": "r²SCAN", "program": "The DFT code and BoltzTraP2 26.3.1", "known_error": "In our tests on 28 metals, its plasma frequencies missed the measured ones by 13% in the median and were mostly too high, most of all in the magnets Fe and FeSn, at 1.7 and 2.6 times the measured."}, "notes": ["BoltzTraP2 interpolated the bands from 302 irreducible k-points. The sums over the Fermi surface are at 300 K, without spin–orbit coupling. The plasma frequency is Drude's, unscreened. All electrons are taken to have one mean free path λ, which isn't calculated. Correlations that make electrons heavier are left out."], "values": {"plasma_frequency_eV": 4.42, "rms_fermi_velocity_1e5_m_per_s": 6.56, "resistivity_times_mean_free_path_1e-16_ohm_m2": 17.9, "lowest_plasma_frequency_eV": 4.26, "highest_plasma_frequency_eV": 4.73, "resistivity_times_mean_free_path_along_best_axis_1e-16_ohm_m2": 16.6, "resistivity_times_mean_free_path_along_worst_axis_1e-16_ohm_m2": 18.7}, "structure": {"cell": {"a": 3.966, "c": 20.183}, "sites": [["Pd", "2a", 0, 0, 0], ["Pd", "4d", 0, 0.5, 0.25], ["Pd", "8g", 0, 0.5, 0.0949], ["Ga", "2b", 0, 0, 0.5], ["As", "4e", 0, 0, 0.1698]], "relaxed_in": "r²SCAN", "starting_structure": "a calculated one from the Alexandria database"}, "ground_state": {"method": "r²SCAN", "program": "dft", "energy_above_hull_meV_per_atom": 31, "magnetic_order": "none"}, "notes_on_the_results": {"notes": ["The plasma frequency is 4.26 eV in the ab plane and 4.73 along c, with a root mean square of 4.42. On their own k-mesh, these sums have 0.28 states per eV and atom at the Fermi level.", "The resistivity times λ is 18.7 × 10⁻¹⁶ Ω m² in the ab plane and 16.6 along c, with a harmonic mean of 17.9."]}, "run_times": {"this_property": ["r²SCAN single point with band energies (10 atoms, 288 k-points, bands at 65 k-points): 22 s on 4 vCPUs (AMD EPYC).", "r²SCAN single point with band energies, 4 runs (10 atoms, 288 k-points): from 14 s (bands at 157 k-points) to 21 s (bands at 302 k-points) on 16 vCPUs (AMD EPYC), summing to 73 s.", "BoltzTraP2, band interpolation and Boltzmann transport, 3 runs (10 atoms, 8 bands): from 8 s (157 irreducible k-points) to 9 s (302 irreducible k-points) on 4 vCPUs (AMD EPYC), summing to 26 s.", "Together these used 23 vCPU-minutes."]}}